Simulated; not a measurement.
{"formula": "BaSrZn", "space_group": "I4mm", "property": "magnetic moments under pressure", "method": {"name": "r²SCAN, from cells of slightly less and more volume with the shape and atoms relaxed, at 0 K", "program": "dft", "known_error": "In our tests of r²SCAN on three strongly magnetic metals, the net moment's fall with pressure was within 12% of the measured one in two of them, but three times too small in YFe₂, and in 29 crystals whose d ln m/d ln V was 1 or more, another meta-GGA found no magnetic order in half, and typically differed by a factor of two in the rest."}, "caution": "The crystal's structure or ground state is in some doubt; see the notes after the results.", "values": {"log_moment_slope_with_log_volume": 2.37, "hydrostatic_bulk_modulus_GPa": null}, "structure": {"cell": {"a": 4.053, "c": 14.875}, "sites": [["Ba", "2a", 0, 0, 0], ["Sr", "2a", 0, 0, 0.2548], ["Zn", "2a", 0, 0, 0.6352]], "relaxed_in": "r²SCAN", "starting_structure": "a calculated one from the Open Quantum Materials Database"}, "ground_state": {"method": "r²SCAN", "program": "dft", "energy_above_hull_meV_per_atom": 4, "magnetic_order": "ferromagnetic", "kind_of_order_is_decided_in_this_method": false}, "notes_on_the_results": {"notes": ["With 2% less and more volume (steps of 0.02 in ln V), and the shape and atoms relaxed, in the same magnetic order, the pressure changes by +0.33 and −0.31 GPa, which is a bulk modulus of 16.0 GPa. Each 1% of volume changes a by 0.28% and c by 0.44%. Since layers, chains and molecules are too easily squeezed without dispersion forces, that modulus can't be trusted, and nor can a slope per GPa, so neither counts as a result.", "The integral of the spin density's size, which is 0.19 μB per atom, changes by −5.01% when squeezed and by +4.45% when stretched, so d ln m/d ln V is 2.37. The net moment changes by −0.004 and +0.002 μB per formula unit.", "The remaining notes are on the crystal's structure and ground state.", "The magnetic order is undecided, since no order with opposed spins was tried. DFT often gives a metal weak moments that the real one lacks, so this one's may not be real."]}, "run_times": {"this_property": ["r²SCAN relaxation in a fixed cell, 5 runs (3 atoms, 1,728 k-points, spin-polarised): from 19 s (1 step) to 32 s (3 steps) on 16 vCPUs (AMD EPYC), summing to 2.1 min."]}}